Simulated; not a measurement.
{"material": "amorphous Zr₆₀Ta₂₃Ge₁₇ oxide", "nominal_atomic_percent": {"Ge": 5.46, "O": 67.9, "Ta": 7.38, "Zr": 19.26}, "how_its_cells_were_made": "The learned potential PET-MAD-S 1.6 cooled 6 melts of about 99 atoms (starting temperature 3300 to 4200 K) at 73 to 260 K/ps, with its pressure corrected to DFT's, to 45% of their starting temperature, and then to 300 K in a few ps. VASP, in r²SCAN+rVV10 without spin, then relaxed each glass's atoms and volume at 0 K. Springs kept the hot anions from pairing. So fast a quench leaves more disorder than a real glass has, and the composition may really crystallise or unmix.", "cell": "Number 4 of 6. One cell's values scatter about the glass's.", "atoms_in_the_cell": {"Ge": 5, "O": 68, "Ta": 8, "Zr": 19}, "structure": {"method": "A learned potential's quench, last relaxed in r²SCAN+rVV10 by our DFT code.", "cubic_cell_side_angstrom": 10.878, "positions_angstrom": {"Ge": [[5.06, 4.02, 1.41], [6.84, 5.56, 8.12], [9.46, 3.5, 3.2], [4.14, 6.8, 2.44], [2.16, 7.94, 10.27]], "O": [[9.53, 4.63, 1.84], [1.15, 7.72, 0.82], [5.22, 4.98, 8.7], [0.09, 2.24, 1.13], [8.36, 10.13, 4.92], [3.56, 7.08, 9.9], [4.72, 9.69, 9.89], [1.11, 10.67, 2.04], [2.81, 5.05, 7.84], [6.7, 4.39, 0.86], [0.4, 10.01, 7.92], [5.12, 2.88, 2.69], [9.74, 0.87, 7.27], [2.53, 6.55, 3.14], [4.14, 6.37, 5.78], [7.94, 6.37, 9.33], [2.53, 0.24, 6.14], [1.12, 2.23, 7.07], [5.51, 6.55, 3.57], [9.69, 8.54, 10.26], [7.31, 5.55, 6.37], [2.17, 8.32, 5.12], [3.05, 10.11, 3.69], [4.81, 10.8, 1.3], [1.7, 3.77, 9.56], [0.08, 5.99, 4.11], [7.45, 1.89, 6.02], [0.26, 3.13, 3.6], [7.12, 9.8, 10.31], [5.15, 10.6, 7.18], [8.77, 3.08, 10.73], [10.82, 9.18, 5.42], [7.5, 3.91, 8.49], [10.4, 2.68, 8.84], [6.97, 1.4, 0.66], [6.52, 7.31, 0.6], [9.65, 7.79, 7.38], [9.25, 10.25, 1.7], [5.05, 0.45, 4.65], [8.55, 4.49, 4.28], [7.45, 1.34, 8.81], [10.45, 0.35, 10.31], [4.11, 5.43, 1.39], [4.2, 8.27, 1.54], [2.74, 2.07, 3.92], [10.49, 5.25, 8.88], [9.94, 6.09, 0.11], [5.71, 8.78, 5.32], [5.96, 7.16, 7.51], [9.84, 4.15, 6.56], [8.71, 2.0, 2.8], [2.22, 1.27, 9.25], [5.01, 1.32, 9.42], [6.83, 9.34, 2.39], [3.13, 8.47, 7.4], [0.8, 6.3, 6.54], [10.85, 8.58, 2.84], [8.83, 7.14, 2.21], [1.99, 4.06, 5.58], [4.6, 3.25, 10.76], [7.51, 9.99, 7.47], [2.02, 9.71, 10.45], [8.0, 7.38, 4.79], [3.91, 2.61, 7.06], [0.98, 7.51, 8.98], [1.13, 4.87, 1.17], [0.56, 0.61, 4.21], [2.8, 1.54, 1.43]], "Ta": [[5.88, 9.07, 0.75], [1.18, 1.71, 2.63], [0.4, 0.95, 8.69], [2.57, 2.14, 5.88], [1.16, 9.72, 3.89], [6.13, 6.96, 5.37], [6.2, 10.69, 8.85], [9.82, 7.06, 9.17]], "Zr": [[2.18, 5.96, 5.02], [9.38, 9.85, 6.73], [3.49, 0.33, 10.6], [8.66, 2.64, 7.38], [7.99, 5.98, 0.79], [6.68, 0.13, 5.72], [3.82, 9.68, 5.69], [0.83, 4.29, 7.6], [1.13, 8.32, 7.0], [0.02, 9.54, 0.72], [3.57, 3.43, 8.95], [9.39, 5.82, 5.43], [0.17, 6.29, 2.06], [4.31, 1.05, 2.87], [8.58, 8.9, 3.18], [4.03, 6.65, 7.98], [6.73, 2.75, 10.18], [10.74, 4.0, 10.74], [8.92, 1.31, 0.94]]}}, "density": {"method": "The volume that VASP's r²SCAN+rVV10 gave after the learned potential's quench.", "known_error": "It was 4% from the measured density (root mean square) in 45 oxide glasses and dense films.", "g_per_cm3": 5.98}, "thermal_conductivity": {"method": "Calculated by the harmonic theory of Allen and Feldman, in r²SCAN+rVV10 without spin, by our plane-wave PAW DFT code. That relaxed the cell's atoms again at its volume, to 0.003 eV/Å, and found its force constants by perturbation theory, at 500 eV and Γ. They were interpolated to 4×4×4 wavevectors, with the long-ranged forces of the Born charges. A mode's diffusivity sums its couplings to the others by the heat flux, and we gave that sum's delta function a Gaussian's standard deviation of 1.1 meV, which is four spacings of the lower half of the modes. The modes have Bose–Einstein statistics, and the structure is frozen at every temperature. Anharmonicity, the long free paths of sound waves, any electrons' heat and a film's interfaces are left out.", "known_error": "It usually reads low, and it failed its check on films. For about 55 bulk oxide glasses at room temperature, it gave a median 0.8 of the measured value, and 0.65 to 1.1 for eight in ten. About a quarter of those were measured as diffusivities, which we multiplied by our own heat capacities. For 19 oxide and nitride films the median was 0.8 too, but that range was 0.5 to 1.6, and it predicted the changes between one laboratory's films no better than assuming none. In–Zn and In–Ga–Zn oxides read 0.45 to 0.75, and no oxide of Hf or Zr could be checked. Other temperatures are nearly unchecked, and the cold values can be much lower still, as Si₃N₄'s was at 100 K.", "at_300_k_w_per_m_k": 0.846, "along_x_y_and_z_at_300_k_w_per_m_k": [0.875, 0.818, 0.845], "by_temperature_w_per_m_k": {"100 K": 0.409, "150 K": 0.574, "200 K": 0.696, "250 K": 0.783, "300 K": 0.846, "400 K": 0.926, "500 K": 0.97, "600 K": 0.997}}, "dielectric_response": {"method": "Perturbation theory in r²SCAN+rVV10 by our DFT code, on a shifted 2×2×2 mesh, with the ions' part from the harmonic modes at Γ. One soft mode can dominate that part in a cell.", "known_error": "These weren't themselves checked against measurements. In 356 oxide cells both constants were a median 2% above those of a method in VASP, whose static constant erred by about 25% against measured oxides. That one was 1.6 to 1.8 times too high for five of nine films with much La or Zr, and only 0.4 to 0.6 of the four highest measured constants, those of Nb₂O₅, SrTa₂O₆, LaLuO₃ and a bismuth borate.", "electronic_dielectric_constant": 4.35, "static_dielectric_constant": 19.2, "mean_born_charges_e": {"Ge": 3.8, "O": -2.43, "Ta": 5.96, "Zr": 5.17}}, "notes_on_the_results": {"remarks": ["1 of the 6 melts showed Bragg peaks at first, and ended amorphous only when cooled again, faster."]}, "run_times": ["r²SCAN+rVV10 relaxation, perturbation theory with a field and Allen–Feldman sums in our DFT code (100 atoms): 565 s on 16 vCPUs (AMD EPYC)."]}